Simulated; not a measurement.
{"formula": "Mn3Zn22", "space_group": "C2/m", "property": "relaxed structure and formation energy", "method": {"name": "r²SCAN", "program": "dft", "known_error": "On magnetic metals in our tests, it missed measured formation enthalpies by 0.08 eV per atom and volumes by 2% on average. Its competing phases and elements may have used any of our builds. Put on one zero, their energies agreed within 0.13 meV per atom in nine of ten, but about one magnetic run in fifty ended in another state."}, "notes": ["A learned potential took the relaxation's first steps, and DFT finished it. No distortion of lower symmetry was looked for, except any that an order of spins or orbitals brings, so the crystal may be unstable against one.", "The hull is built from a list of measured and predicted phases of these elements, in the same method. Most of those were relaxed by a learned potential and then loosely by DFT, which in a few left the potential's cell as it was.", "In our tests the cohesive energies of 22 transition metals missed by 0.4 eV per atom on average, and a compound carries its elements' errors in proportion.", "The states at the Fermi level are averaged over about 0.1 eV.", "A label such as Mn1 counts that element's sites, in the structure's order.", "The formation energy is relative to antiferromagnetic δ-Mn (lower in r²SCAN than its usual form) and hcp Zn.", "Our list of phases has no other structure of this formula, so none was compared.", "r²SCAN can give a metal moments that are too large, or that the real one lacks, and can choose the wrong order."], "structure": {"cell": {"a": 13.317, "b": 7.51, "c": 7.708, "beta": 110.4}, "sites": [["Mn", "2a", 0, 0, 0], ["Mn", "4i", 0.3476, 0, 0.5601], ["Zn", "4h", 0, 0.3166, 0.5], ["Zn", "4i", 0.0221, 0, 0.6756], ["Zn", "4i", 0.1718, 0, 0.2856], ["Zn", "4i", 0.316, 0, 0.8792], ["Zn", "4i", 0.3555, 0, 0.2257], ["Zn", "8j", 0.0417, 0.2943, 0.1855], ["Zn", "8j", 0.1593, 0.1802, 0.9712], ["Zn", "8j", 0.1905, 0.1867, 0.601]], "relaxed_in": "r²SCAN", "before_relaxation": {"source": "a guess, made by putting other elements into another crystal's structure, and relaxing or resizing it with learned potentials", "space_group": "C2/m", "cell": {"a": 13.392, "b": 7.458, "c": 7.729, "beta": 109.98}, "sites": [["Mn", "2a", 0, 0, 0], ["Mn", "4i", 0.3463, 0, 0.5607], ["Zn", "4h", 0, 0.3161, 0.5], ["Zn", "4i", 0.0185, 0, 0.6733], ["Zn", "4i", 0.1703, 0, 0.2865], ["Zn", "4i", 0.3189, 0, 0.8829], ["Zn", "4i", 0.3547, 0, 0.2279], ["Zn", "8j", 0.0337, 0.3033, 0.1803], ["Zn", "8j", 0.1609, 0.1774, 0.9718], ["Zn", "8j", 0.1913, 0.1871, 0.6049]]}}, "values": {"formation_energy_eV_per_atom": -0.028, "energy_above_hull_meV_per_atom": 21, "cohesive_energy_eV_per_atom": 1.71, "band_gap_eV": 0.0, "states_at_fermi_level_per_eV_per_atom": 0.25, "unenhanced_sommerfeld_coefficient_mJ_per_K2_per_mol_of_atoms": 0.59, "density_g_per_cm3": 7.37, "volume_Å3_per_atom": 14.45, "magnetic_order": "ferrimagnetic", "kind_of_order_is_decided_in_this_method": true, "net_moment_μB_per_formula_unit": 3.66, "dimensions_of_bonding": 3, "is_polar": false, "nearest_neighbours_Å": {"Mn–Zn": 2.53, "Zn–Zn": 2.53}, "neighbours": {"Mn1": "12 Zn (2 at 2.56, 8 at 2.59 and 2 at 2.62 Å) [icosahedron]", "Mn2": "11 Zn at 2.53 to 2.64 Å", "Zn1": "9 Zn at 2.57 to 2.75 Å and 2 Mn at 2.62 Å", "Zn2": "12 Zn (10 at 2.56 to 2.87 and 2 at 3.21 Å) and 1 Mn at 2.62 Å", "Zn3": "2 Mn at 2.55 and 2.56 Å and 10 Zn at 2.64 to 2.92 Å [icosahedron]", "Zn4": "9 Zn at 2.54 to 2.78 Å and 1 Mn at 2.64 Å", "Zn5": "12 Zn at 2.54 to 3.03 Å and 1 Mn at 2.62 Å", "Zn6": "2 Mn at 2.53 and 2.59 Å and 9 Zn at 2.62 to 3.09 Å", "Zn7": "11 Zn at 2.53 to 3.02 Å and 1 Mn at 2.59 Å", "Zn8": "11 Zn at 2.57 to 3.23 Å and 2 Mn at 2.63 Å"}, "lowest_mixture_of_other_formulas": [{"formula": "Zn", "share_of_atoms": 0.52}, {"formula": "MnZn3", "space_group": "Pm-3m", "share_of_atoms": 0.48, "formation_energy_eV_per_atom": -0.101, "structure_is_from": "the Materials Project"}], "energy_above_that_mixture_meV_per_atom": 21}, "run_times": {"relaxation_and_ground_state": ["The learned potential PET-OMat, first guess at the structure, which DFT may not use (25 atoms): 11 s on 4 vCPUs (AMD EPYC).", "r²SCAN single point (25 atoms, 3×3×3 k-mesh, spin-polarised): 53 s on 4 vCPUs (Intel Xeon).", "r²SCAN single point, 31 runs (spin-polarised): from 19 s (25 atoms, 135 k-points, light settings) to 2.3 min (50 atoms, 90 k-points, light settings) on 16 vCPUs, summing to 22 min.", "r²SCAN relaxation, 3 runs (25 atoms, spin-polarised): from 56 s (120 k-points, 7 steps) to 81 s (245 k-points, 5 steps) on 16 vCPUs (AMD EPYC), summing to 3.3 min.", "r²SCAN single point with band energies (25 atoms, 245 k-points, bands at 164 k-points, spin-polarised): 3.0 min on 16 vCPUs (Intel Xeon).", "Together these used 7.6 vCPU-hours."]}}